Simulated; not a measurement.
{"material": "RhSn₂ on Si(111)", "family": "metallic compounds on silicon and germanium", "design": {"semiconductor": "Si", "face": "(111)", "contact": "RhSn2"}, "name": "RhSn₂ on Si(111)", "semiconductor": "Si", "semiconductor_face": "(111)", "contact": "RhSn2", "contact_structure": "relaxed from COD 1523795", "contact_space_group": "I4/mcm", "spin": "none, so any magnetic order is left out", "terminating_element": null, "segregated_element": null, "method": "Periodic cells of alternating semiconductor and contact, each with two interfaces and its own orientation of the contact, which takes the strain. The learned potential PET-MAD chose each cell's endings and arrangement. Our DFT code then relaxed all but the semiconductor's middle in r²SCAN (PAW, 480 eV). A barrier joins r²SCAN's Fermi level to the bulk's HSE06 band edges through the electrostatic potential in that middle, with spin–orbit coupling in the valence edge. It and the interface energy are means of the cell's two interfaces. The interface energy is against the bulk semiconductor and the strained contact, whose strain energy is the learned potential's, at the chemical potentials given, and against the pure element for any added atoms. A relaxation has settled once its forces are under 0.12 eV/Å and the next step promises under 0.03 eV, or once they are under 0.35 eV/Å and two steps have gained under 0.03 eV.", "check_against_measurements": {"summary": "This method failed its comparison with measurements on such contacts. Against published barriers of 12 compound contacts on Si and Ge, half of them sputtered nitrides and most with one reading, it was 0.30 eV off (root mean square). The difference between two contacts was 0.36 eV off, which is worse than the 0.26 eV of predicting none, and had the right sign in only 7 of 18 pairs that differ by 0.2 eV or more. Three of the nitrides, including the worst miss, had an amorphous layer at the interface, which the calculation lacks, but it fails without them too. SiGe and interface energies are unchecked. So these values are this method's, and aren't known to be a real contact's.", "properties": {}}, "notes": ["every interface is clean and at 0 K; the search lets the outer 3 to 4 Å of each crystal mix, which for a reactive metal can take up most or all of the contact, as that may be only 11 Å thick", "the search is short and can miss the lowest arrangement, and the barriers have no image lowering or band bending", "the k-mesh is shifted to leave out the zone's centre, so states at a band's very edge aren't sampled; a negative barrier means that the Fermi level lies in the band, and its size is rough", "VASP supplied the band edges' small steps from the k-mesh to the true extrema, and the spin–orbit shift"], "electron_barrier_eV": 0.64, "hole_barrier_eV": 0.48, "hse06_band_gap_eV": 1.12, "interface_energy_J_per_m2": 0.57, "values_are": "means over the cells", "cells_without_a_result": 0, "barrier_standard_error_eV": 0.07, "barrier_standard_error_is": "from the 0.14 eV by which such a contact's cells usually scatter", "chemical_potentials_against_the_elements_eV": {"Si": 0.0, "Rh": -0.66, "Sn": -0.33}, "cells": [{"contact_face": "(100)", "contact_strains_percent": [3.6, 0.9], "area_angstrom2": 76.9, "formula": "Rh22Si95Sn32", "electron_barrier_eV": 0.56, "hole_barrier_eV": 0.56, "interface_energy_J_per_m2": 0.54, "k_mesh": [4, 2, 1], "largest_force_eV_per_angstrom": 0.092, "relaxation_settled": true, "thickest_mixed_layer_angstrom": 1.3, "contact_atoms": 54, "contact_atoms_over_3.6_angstrom_from_the_semiconductors": 31, "structure_from_the_learned_potential": {"lattice_angstrom": [[0.0, 6.662, 0.0], [-11.539, 0.0, 0.0], [-4.06, 3.223, 38.394]], "species": ["Rh", "Rh", "Rh", "Rh", "Sn", "Sn", "Sn", "Sn", "Sn", "Sn", "Sn", "Sn", "Rh", "Rh", "Si", "Rh", "Si", "Rh", "Si", "Rh", "Si", "Si", "Si", "Si", "Si", "Si", "Si", "Si", "Si", "Si", "Si", "Si", "Si", "Si", "Si", "Si", "Si", "Si", "Si", "Si", "Si", "Si", "Si", "Si", "Si", "Si", "Si", "Si", "Si", "Si", "Si", "Si", "Si", "Si", "Si", "Si", "Si", "Si", "Si", "Si", "Si", "Si", "Si", "Si", "Si", "Si", "Si", "Si", "Si", "Si", "Si", "Si", "Si", "Si", "Si", "Si", "Si", "Si", "Si", "Si", "Si", "Si", "Si", "Si", "Si", "Si", "Si", "Si", "Si", "Si", "Si", "Si", "Si", "Si", "Si", "Si", "Si", "Si", "Si", "Si", "Si", "Si", "Si", "Si", "Si", "Si", "Si", "Si", "Si", "Si", "Si", "Si", "Rh", "Rh", "Rh", "Rh", "Rh", "Sn", "Sn", "Sn", "Sn", "Sn", "Sn", "Sn", "Sn", "Rh", "Rh", "Rh", "Rh", "Sn", "Sn", "Sn", "Sn", "Sn", "Sn", "Sn", "Sn", "Rh", "Rh", "Rh", "Rh", "Sn", "Sn", "Sn", "Sn", "Sn", "Sn", "Sn", "Sn"], "cartesian_positions_angstrom": [[-11.223, 3.478, -16.315], [-8.426, 3.392, -16.052], [-5.524, 3.394, -15.982], [-2.567, 3.326, -15.982], [-1.023, 5.628, -15.368], [-9.73, 1.18, -15.14], [-4.029, 1.207, -15.033], [-6.892, 5.534, -15.05], [-7.023, 2.202, -14.028], [-9.794, 4.52, -13.974], [-0.928, 2.558, -13.969], [-4.03, 4.262, -13.832], [-11.114, 0.176, -13.132], [-8.164, 6.54, -12.99], [-1.748, 5.885, -12.768], [-3.972, 0.05, -12.613], [-3.963, 2.407, -11.873], [-0.137, 4.269, -11.858], [-5.984, 5.736, -11.791], [-1.726, 1.396, -11.621], [-10.988, 1.897, -11.498], [-7.661, 2.353, -11.447], [-9.695, 5.756, -11.316], [-5.748, 3.519, -10.757], [-2.154, 3.807, -10.568], [-9.544, 3.448, -10.566], [-7.636, 0.176, -10.563], [-3.166, 6.164, -10.507], [-0.374, 6.396, -10.487], [-5.75, 3.371, -8.354], [-3.804, 6.626, -8.272], [-1.949, 3.349, -8.254], [-9.616, 3.33, -8.219], [-7.684, 6.671, -8.226], [-0.03, 6.628, -8.187], [-5.735, 1.137, -7.522], [-7.672, 4.434, -7.471], [-1.933, 1.125, -7.457], [-9.626, 1.099, -7.47], [-3.855, 4.438, -7.434], [-0.016, 4.415, -7.438], [-5.77, 1.11, -5.104], [-7.693, 4.442, -5.104], [-1.923, 1.11, -5.104], [-3.846, 4.442, -5.104], [-9.616, 1.11, -5.104], [0.0, 4.442, -5.104], [-3.846, 2.221, -4.318], [-5.77, 5.552, -4.318], [0.0, 2.221, -4.318], [-1.923, 5.552, -4.318], [-7.693, 2.221, -4.318], [-9.616, 5.552, -4.318], [-3.846, 2.221, -1.963], [-5.77, 5.552, -1.963], [0.0, 2.221, -1.963], [-1.923, 5.552, -1.963], [-7.693, 2.221, -1.963], [-9.616, 5.552, -1.963], [-1.923, 3.331, -1.178], [-3.846, 6.662, -1.178], [-9.616, 3.331, -1.178], [0.0, 6.662, -1.178], [-5.77, 3.331, -1.178], [-7.693, 6.662, -1.178], [-1.923, 3.331, 1.178], [-3.846, 6.662, 1.178], [-9.616, 3.331, 1.178], [0.0, 6.662, 1.178], [-5.77, 3.331, 1.178], [-7.693, 6.662, 1.178], [0.0, 4.442, 1.963], [-1.923, 1.11, 1.963], [-7.693, 4.442, 1.963], [-9.616, 1.11, 1.963], [-3.846, 4.442, 1.963], [-5.77, 1.11, 1.963], [0.0, 4.442, 4.318], [-1.923, 1.11, 4.318], [-7.693, 4.442, 4.318], [-9.616, 1.11, 4.318], [-3.846, 4.442, 4.318], [-5.77, 1.11, 4.318], [-9.616, 5.552, 5.104], [0.0, 2.221, 5.104], [-5.77, 5.552, 5.104], [-7.693, 2.221, 5.104], [-1.923, 5.552, 5.104], [-3.846, 2.221, 5.104], [-9.64, 5.582, 7.434], [-0.035, 2.194, 7.443], [-7.64, 2.218, 7.451], [-5.75, 5.567, 7.476], [-1.965, 5.536, 7.482], [-3.84, 2.194, 7.507], [-9.611, 3.321, 8.031], [-7.705, 6.658, 8.22], [-0.04, 6.645, 8.245], [-5.742, 3.363, 8.295], [-1.918, 3.317, 8.306], [-3.852, 6.648, 8.387], [-9.676, 3.261, 10.312], [-7.79, 0.052, 10.565], [-0.08, 0.019, 10.596], [-5.437, 3.578, 10.636], [-2.056, 3.387, 10.671], [-3.872, 6.514, 10.816], [-7.816, 4.33, 11.223], [-5.91, 1.329, 11.247], [-11.38, 4.46, 11.322], [-9.698, 1.155, 11.342], [-1.915, 1.101, 11.64], [-3.7, 4.396, 11.92], [-6.041, 5.759, 11.983], [-9.549, 3.476, 12.772], [-6.453, 3.128, 12.85], [-1.13, 3.199, 12.878], [-2.132, 5.746, 13.629], [-10.962, 1.195, 13.746], [-8.066, 5.503, 13.838], [-5.354, 0.959, 13.917], [-4.997, 4.505, 14.614], [-8.073, 2.232, 14.825], [-11.022, 4.414, 14.835], [-2.344, 2.181, 14.953], [-9.507, 0.15, 15.79], [-3.709, 6.719, 15.799], [-0.815, 6.557, 15.914], [-6.665, 6.47, 16.017], [-10.942, 2.243, 16.943], [-5.156, 2.24, 16.915], [-7.996, 4.31, 16.961], [-2.275, 4.43, 16.917], [-8.074, 1.042, 18.066], [-2.245, 1.084, 18.033], [-10.87, 5.538, 18.034], [-5.134, 5.507, 17.993], [-0.805, 3.258, 19.114], [-6.589, 3.188, 19.109], [-9.459, 3.344, 19.062], [-3.693, 3.393, 19.023], [-2.228, 5.527, 20.07], [-8.053, 5.52, 20.176], [-10.918, 1.045, 20.152], [-5.158, 1.061, 20.011], [-10.88, 4.35, 21.233], [-5.195, 4.458, 21.169], [-2.26, 2.223, 21.193], [-8.047, 2.179, 21.306]]}, "structure_relaxed_in_r2scan": {"lattice_angstrom": [[0.0, 6.662, 0.0], [-11.539, 0.0, 0.0], [-4.04, 3.274, 38.387]], "species": ["Rh", "Rh", "Rh", "Rh", "Sn", "Sn", "Sn", "Sn", "Sn", "Sn", "Sn", "Sn", "Rh", "Rh", "Si", "Rh", "Si", "Rh", "Si", "Rh", "Si", "Si", "Si", "Si", "Si", "Si", "Si", "Si", "Si", "Si", "Si", "Si", "Si", "Si", "Si", "Si", "Si", "Si", "Si", "Si", "Si", "Si", "Si", "Si", "Si", "Si", "Si", "Si", "Si", "Si", "Si", "Si", "Si", "Si", "Si", "Si", "Si", "Si", "Si", "Si", "Si", "Si", "Si", "Si", "Si", "Si", "Si", "Si", "Si", "Si", "Si", "Si", "Si", "Si", "Si", "Si", "Si", "Si", "Si", "Si", "Si", "Si", "Si", "Si", "Si", "Si", "Si", "Si", "Si", "Si", "Si", "Si", "Si", "Si", "Si", "Si", "Si", "Si", "Si", "Si", "Si", "Si", "Si", "Si", "Si", "Si", "Si", "Si", "Si", "Si", "Si", "Si", "Rh", "Rh", "Rh", "Rh", "Rh", "Sn", "Sn", "Sn", "Sn", "Sn", "Sn", "Sn", "Sn", "Rh", "Rh", "Rh", "Rh", "Sn", "Sn", "Sn", "Sn", "Sn", "Sn", "Sn", "Sn", "Rh", "Rh", "Rh", "Rh", "Sn", "Sn", "Sn", "Sn", "Sn", "Sn", "Sn", "Sn"], "cartesian_positions_angstrom": [[-11.204, 3.468, -16.315], [-8.389, 3.356, -16.119], [-5.502, 3.353, -15.949], [-2.558, 3.315, -15.966], [-1.028, 5.608, -15.362], [-9.75, 1.157, -15.131], [-4.029, 1.165, -15.033], [-6.86, 5.499, -15.057], [-7.066, 2.212, -13.994], [-9.755, 4.466, -13.974], [-0.907, 2.566, -13.964], [-4.038, 4.226, -13.809], [-11.148, 0.248, -13.058], [-8.152, 6.473, -12.993], [-1.767, 5.898, -12.811], [-3.983, 0.03, -12.612], [-4.009, 2.385, -11.864], [-0.109, 4.372, -11.846], [-6.001, 5.734, -11.812], [-1.826, 1.371, -11.524], [-11.138, 2.015, -11.485], [-7.693, 2.408, -11.398], [-9.707, 5.794, -11.322], [-5.762, 3.534, -10.729], [-2.119, 3.778, -10.565], [-9.59, 3.483, -10.542], [-7.636, 0.206, -10.585], [-3.17, 6.076, -10.505], [-0.445, 6.388, -10.477], [-5.743, 3.375, -8.338], [-3.802, 6.617, -8.272], [-1.93, 3.349, -8.254], [-9.616, 3.343, -8.21], [-7.68, 6.672, -8.242], [-0.008, 6.633, -8.181], [-5.733, 1.133, -7.528], [-7.667, 4.437, -7.473], [-1.926, 1.118, -7.46], [-9.608, 1.107, -7.472], [-3.842, 4.43, -7.428], [-0.013, 4.418, -7.429], [-5.77, 1.11, -5.104], [-7.693, 4.442, -5.104], [-1.923, 1.11, -5.104], [-3.846, 4.442, -5.104], [-9.616, 1.11, -5.104], [0.0, 4.442, -5.104], [-3.846, 2.221, -4.318], [-5.77, 5.552, -4.318], [0.0, 2.221, -4.318], [-1.923, 5.552, -4.318], [-7.693, 2.221, -4.318], [-9.616, 5.552, -4.318], [-3.846, 2.221, -1.963], [-5.77, 5.552, -1.963], [0.0, 2.221, -1.963], [-1.923, 5.552, -1.963], [-7.693, 2.221, -1.963], [-9.616, 5.552, -1.963], [-1.923, 3.331, -1.178], [-3.846, 6.662, -1.178], [-9.616, 3.331, -1.178], [0.0, 6.662, -1.178], [-5.77, 3.331, -1.178], [-7.693, 6.662, -1.178], [-1.923, 3.331, 1.178], [-3.846, 6.662, 1.178], [-9.616, 3.331, 1.178], [0.0, 6.662, 1.178], [-5.77, 3.331, 1.178], [-7.693, 6.662, 1.178], [0.0, 4.442, 1.963], [-1.923, 1.11, 1.963], [-7.693, 4.442, 1.963], [-9.616, 1.11, 1.963], [-3.846, 4.442, 1.963], [-5.77, 1.11, 1.963], [0.0, 4.442, 4.318], [-1.923, 1.11, 4.318], [-7.693, 4.442, 4.318], [-9.616, 1.11, 4.318], [-3.846, 4.442, 4.318], [-5.77, 1.11, 4.318], [-9.616, 5.552, 5.104], [0.0, 2.221, 5.104], [-5.77, 5.552, 5.104], [-7.693, 2.221, 5.104], [-1.923, 5.552, 5.104], [-3.846, 2.221, 5.104], [-9.644, 5.568, 7.432], [-0.033, 2.18, 7.445], [-7.647, 2.21, 7.454], [-5.755, 5.559, 7.475], [-1.974, 5.539, 7.474], [-3.848, 2.201, 7.504], [-9.614, 3.308, 8.046], [-7.712, 6.646, 8.206], [-0.044, 6.626, 8.239], [-5.755, 3.354, 8.312], [-1.916, 3.314, 8.283], [-3.864, 6.652, 8.382], [-9.668, 3.227, 10.334], [-7.804, 0.012, 10.536], [-0.084, -0.002, 10.589], [-5.4, 3.558, 10.656], [-2.02, 3.42, 10.633], [-3.866, 6.521, 10.793], [-7.796, 4.313, 11.244], [-5.965, 1.323, 11.257], [-11.387, 4.45, 11.314], [-9.702, 1.107, 11.337], [-1.936, 1.128, 11.585], [-3.656, 4.414, 11.878], [-6.018, 5.756, 11.946], [-9.562, 3.505, 12.777], [-6.441, 3.116, 12.862], [-1.152, 3.167, 12.847], [-2.115, 5.768, 13.641], [-10.909, 1.183, 13.739], [-8.047, 5.522, 13.834], [-5.318, 0.921, 13.906], [-4.994, 4.491, 14.654], [-8.048, 2.244, 14.855], [-11.008, 4.417, 14.843], [-2.314, 2.15, 14.936], [-9.445, 0.154, 15.822], [-3.686, 6.698, 15.835], [-0.755, 6.574, 15.886], [-6.631, 6.489, 16.035], [-10.923, 2.256, 16.927], [-5.125, 2.263, 16.915], [-8.021, 4.329, 16.962], [-2.276, 4.465, 16.905], [-8.057, 1.065, 18.091], [-2.23, 1.106, 18.03], [-10.873, 5.557, 18.06], [-5.146, 5.544, 18.024], [-0.821, 3.282, 19.082], [-6.582, 3.21, 19.13], [-9.464, 3.327, 19.074], [-3.699, 3.461, 19.048], [-2.218, 5.588, 20.037], [-8.05, 5.54, 20.172], [-10.908, 1.063, 20.136], [-5.124, 1.082, 20.004], [-10.883, 4.393, 21.243], [-5.163, 4.494, 21.185], [-2.231, 2.277, 21.217], [-8.032, 2.181, 21.323]]}}, {"contact_face": "(110)", "contact_strains_percent": [5.6, -6.7], "area_angstrom2": 102.5, "formula": "Rh35Si112Sn48", "electron_barrier_eV": 0.63, "hole_barrier_eV": 0.48, "interface_energy_J_per_m2": 0.44, "depth_of_the_deepest_atom_whose_bonding_differs_from_the_bulks_angstrom": 3.9, "k_mesh": [4, 4, 1], "largest_force_eV_per_angstrom": 0.072, "relaxation_settled": true, "thickest_mixed_layer_angstrom": 0.8, "contact_atoms": 83, "contact_atoms_over_3.6_angstrom_from_the_semiconductors": 50, "structure_from_the_learned_potential": {"lattice_angstrom": [[-1.923, 9.993, 0.0], [-9.616, -3.331, 0.0], [0.766, -3.316, 37.316]], "species": ["Sn", "Sn", "Sn", "Sn", "Sn", "Sn", "Sn", "Sn", "Sn", "Sn", "Sn", "Sn", "Rh", "Rh", "Rh", "Rh", "Rh", "Rh", "Rh", "Rh", "Si", "Si", "Si", "Si", "Si", "Si", "Si", "Si", "Rh", "Si", "Si", "Si", "Si", "Si", "Si", "Si", "Si", "Si", "Si", "Si", "Si", "Si", "Si", "Si", "Si", "Si", "Si", "Si", "Si", "Si", "Si", "Si", "Si", "Si", "Si", "Si", "Si", "Si", "Si", "Si", "Si", "Si", "Si", "Si", "Si", "Si", "Si", "Si", "Si", "Si", "Si", "Si", "Si", "Si", "Si", "Si", "Si", "Si", "Si", "Si", "Si", "Si", "Si", "Si", "Si", "Si", "Si", "Si", "Si", "Si", "Si", "Si", "Si", "Si", "Si", "Si", "Si", "Si", "Si", "Si", "Si", "Si", "Si", "Si", "Si", "Si", "Si", "Si", "Si", "Si", "Si", "Si", "Si", "Si", "Si", "Si", "Si", "Si", "Si", "Si", "Si", "Si", "Si", "Si", "Si", "Rh", "Rh", "Si", "Si", "Si", "Si", "Si", "Si", "Si", "Si", "Rh", "Rh", "Rh", "Rh", "Rh", "Rh", "Rh", "Rh", "Sn", "Sn", "Sn", "Sn", "Sn", "Sn", "Sn", "Sn", "Sn", "Sn", "Sn", "Sn", "Sn", "Sn", "Sn", "Sn", "Rh", "Rh", "Rh", "Rh", "Rh", "Rh", "Rh", "Rh", "Sn", "Sn", "Sn", "Sn", "Sn", "Sn", "Sn", "Sn", "Sn", "Sn", "Sn", "Sn", "Sn", "Sn", "Sn", "Sn", "Rh", "Rh", "Rh", "Rh", "Rh", "Rh", "Rh", "Rh", "Sn", "Sn", "Sn", "Sn"], "cartesian_positions_angstrom": [[-3.467, 8.207, -14.15], [-7.621, 3.273, -14.102], [-4.261, -0.915, -14.075], [-4.917, 2.362, -13.999], [-2.727, 4.869, -14.024], [-9.049, -2.648, -14.013], [-8.156, 6.5, -13.957], [-9.544, 0.722, -13.932], [-10.314, 4.477, -12.635], [-6.959, -0.578, -12.394], [-2.316, 1.354, -12.376], [-5.23, 5.703, -12.03], [-3.747, 3.521, -11.829], [-7.81, 4.799, -11.8], [-6.919, 7.741, -11.837], [-9.518, -1.128, -11.796], [-2.813, 9.207, -11.744], [-4.83, 0.864, -11.725], [-7.621, 1.958, -11.764], [-2.224, 5.859, -11.534], [-5.841, 3.051, -10.788], [-3.38, -0.815, -10.755], [-1.565, 3.71, -10.643], [-9.58, 2.61, -10.628], [-8.88, -2.916, -10.444], [-8.454, 6.598, -10.423], [-3.44, 7.43, -10.337], [-8.58, 0.392, -10.31], [-10.689, 4.613, -9.931], [-3.804, -0.078, -8.44], [-5.76, 3.303, -8.381], [-1.92, 3.331, -8.316], [-11.463, 6.671, -8.225], [-7.744, 6.625, -8.189], [-9.569, 3.295, -8.202], [-3.915, 6.692, -8.164], [-7.732, 0.005, -8.173], [-5.725, 1.094, -7.548], [-1.934, 1.08, -7.539], [-3.857, 4.413, -7.517], [-1.922, 7.749, -7.478], [-7.646, 4.398, -7.455], [-5.838, 7.78, -7.453], [-9.662, 1.09, -7.409], [-7.677, -2.21, -7.397], [-7.693, -2.221, -5.104], [-9.616, 1.11, -5.104], [-5.77, 7.773, -5.104], [-5.77, 1.11, -5.104], [-7.693, 4.442, -5.104], [-1.923, 7.773, -5.104], [-1.923, 1.11, -5.104], [-3.846, 4.442, -5.104], [-5.77, -1.11, -4.318], [-7.693, 2.221, -4.318], [-3.846, 8.883, -4.318], [-3.846, 2.221, -4.318], [-5.77, 5.552, -4.318], [-9.616, 5.552, -4.318], [-9.616, -1.11, -4.318], [-1.923, 5.552, -4.318], [-5.77, -1.11, -1.963], [-7.693, 2.221, -1.963], [-3.846, 8.883, -1.963], [-3.846, 2.221, -1.963], [-5.77, 5.552, -1.963], [-9.616, 5.552, -1.963], [-9.616, -1.11, -1.963], [-1.923, 5.552, -1.963], [-3.846, 0.0, -1.178], [-5.77, 3.331, -1.178], [-1.923, 9.993, -1.178], [-1.923, 3.331, -1.178], [-3.846, 6.662, -1.178], [-7.693, 6.662, -1.178], [-7.693, 0.0, -1.178], [-9.616, 3.331, -1.178], [-3.846, 0.0, 1.178], [-5.77, 3.331, 1.178], [-1.923, 9.993, 1.178], [-1.923, 3.331, 1.178], [-3.846, 6.662, 1.178], [-7.693, 6.662, 1.178], [-7.693, 0.0, 1.178], [-9.616, 3.331, 1.178], [-1.923, 1.11, 1.963], [-3.846, 4.442, 1.963], [-7.693, -2.221, 1.963], [-9.616, 1.11, 1.963], [-1.923, 7.773, 1.963], [-5.77, 7.773, 1.963], [-5.77, 1.11, 1.963], [-7.693, 4.442, 1.963], [-1.923, 1.11, 4.318], [-3.846, 4.442, 4.318], [-7.693, -2.221, 4.318], [-9.616, 1.11, 4.318], [-1.923, 7.773, 4.318], [-5.77, 7.773, 4.318], [-5.77, 1.11, 4.318], [-7.693, 4.442, 4.318], [-9.616, -1.11, 5.104], [-1.923, 5.552, 5.104], [-5.77, -1.11, 5.104], [-7.693, 2.221, 5.104], [-9.616, 5.552, 5.104], [-3.846, 8.883, 5.104], [-3.846, 2.221, 5.104], [-5.77, 5.552, 5.104], [-5.732, 5.503, 7.418], [-7.746, 2.187, 7.429], [-5.757, -1.181, 7.434], [-1.875, 5.573, 7.462], [-3.867, 8.924, 7.509], [-3.84, 2.227, 7.473], [-9.575, 5.544, 7.532], [-9.724, -1.091, 7.524], [-3.816, 6.666, 8.133], [-7.711, -0.053, 8.135], [-5.824, 3.259, 8.174], [-7.584, 6.603, 8.309], [-9.601, -3.312, 8.329], [-3.916, 0.017, 8.275], [-9.598, 3.329, 8.352], [-2.022, 3.414, 8.406], [-5.086, 1.068, 10.073], [-3.352, 9.007, 10.221], [-7.089, -0.072, 10.363], [-3.673, 6.613, 10.443], [-6.588, 6.092, 10.452], [-6.143, 3.273, 10.486], [-9.5, -2.657, 10.684], [-9.586, 3.581, 10.755], [-2.542, 3.861, 10.769], [-3.461, -0.19, 10.956], [-1.956, 1.649, 11.511], [-4.684, 4.826, 11.545], [-7.657, 4.439, 11.759], [-1.87, 5.954, 11.841], [-10.345, 5.56, 11.925], [-5.48, 7.645, 11.893], [-8.164, -1.33, 11.962], [-7.155, 1.602, 11.973], [-9.717, 0.744, 12.431], [-8.098, 7.03, 12.489], [-4.508, 2.265, 12.505], [-3.11, 8.296, 12.801], [-5.489, 5.651, 14.016], [-6.809, -0.084, 14.107], [-10.134, 4.039, 14.192], [-2.028, 1.532, 14.186], [-4.074, -1.037, 14.225], [-7.468, 3.103, 14.181], [-8.899, -2.692, 14.227], [-2.62, 4.973, 14.252], [-9.54, 0.738, 15.567], [-8.067, 6.633, 15.56], [-4.733, 2.363, 15.622], [-3.271, 8.233, 15.757], [-2.335, 3.239, 16.37], [-10.441, 5.748, 16.456], [-7.133, 1.55, 16.471], [-5.696, 7.384, 16.502], [-1.62, 6.184, 16.525], [-7.865, -1.309, 16.468], [-6.426, 4.471, 16.309], [-3.048, 0.295, 16.451], [-4.044, 5.289, 17.214], [-0.647, 1.173, 17.246], [-8.796, 3.648, 17.249], [-5.452, -0.535, 17.259], [-1.314, 4.477, 18.705], [-9.462, 6.99, 18.729], [-6.087, 2.805, 18.714], [-4.673, 8.629, 18.772], [-3.345, 1.961, 18.741], [-1.921, 7.824, 18.745], [-8.179, 0.304, 18.735], [-6.738, 6.12, 18.728], [-0.633, 1.122, 20.229], [-8.818, 3.639, 20.21], [-5.446, -0.506, 20.227], [-4.021, 5.304, 20.193], [-3.013, 0.282, 21.029], [-1.622, 6.167, 20.976], [-7.852, -1.37, 21.012], [-6.41, 4.444, 20.935], [-2.314, 3.206, 21.046], [-10.527, 5.708, 20.983], [-7.108, 1.57, 21.013], [-5.758, 7.399, 21.066], [-4.701, 2.378, 21.957], [-3.315, 8.195, 21.891], [-9.534, 0.753, 21.743], [-8.133, 6.46, 21.848]]}, "structure_relaxed_in_r2scan": {"lattice_angstrom": [[-1.923, 9.993, 0.0], [-9.616, -3.331, 0.0], [0.767, -3.233, 37.345]], "species": ["Sn", "Sn", "Sn", "Sn", "Sn", "Sn", "Sn", "Sn", "Sn", "Sn", "Sn", "Sn", "Rh", "Rh", "Rh", "Rh", "Rh", "Rh", "Rh", "Rh", "Si", "Si", "Si", "Si", "Si", "Si", "Si", "Si", "Rh", "Si", "Si", "Si", "Si", "Si", "Si", "Si", "Si", "Si", "Si", "Si", "Si", "Si", "Si", "Si", "Si", "Si", "Si", "Si", "Si", "Si", "Si", "Si", "Si", "Si", "Si", "Si", "Si", "Si", "Si", "Si", "Si", "Si", "Si", "Si", "Si", "Si", "Si", "Si", "Si", "Si", "Si", "Si", "Si", "Si", "Si", "Si", "Si", "Si", "Si", "Si", "Si", "Si", "Si", "Si", "Si", "Si", "Si", "Si", "Si", "Si", "Si", "Si", "Si", "Si", "Si", "Si", "Si", "Si", "Si", "Si", "Si", "Si", "Si", "Si", "Si", "Si", "Si", "Si", "Si", "Si", "Si", "Si", "Si", "Si", "Si", "Si", "Si", "Si", "Si", "Si", "Si", "Si", "Si", "Si", "Si", "Rh", "Rh", "Si", "Si", "Si", "Si", "Si", "Si", "Si", "Si", "Rh", "Rh", "Rh", "Rh", "Rh", "Rh", "Rh", "Rh", "Sn", "Sn", "Sn", "Sn", "Sn", "Sn", "Sn", "Sn", "Sn", "Sn", "Sn", "Sn", "Sn", "Sn", "Sn", "Sn", "Rh", "Rh", "Rh", "Rh", "Rh", "Rh", "Rh", "Rh", "Sn", "Sn", "Sn", "Sn", "Sn", "Sn", "Sn", "Sn", "Sn", "Sn", "Sn", "Sn", "Sn", "Sn", "Sn", "Sn", "Rh", "Rh", "Rh", "Rh", "Rh", "Rh", "Rh", "Rh", "Sn", "Sn", "Sn", "Sn"], "cartesian_positions_angstrom": [[-3.422, 8.094, -14.128], [-7.607, 3.258, -14.135], [-4.228, -1.011, -14.055], [-4.917, 2.249, -13.95], [-2.684, 4.778, -14.046], [-9.052, -2.699, -14.013], [-8.14, 6.488, -13.97], [-9.508, 0.675, -13.894], [-10.251, 4.421, -12.64], [-6.945, -0.618, -12.375], [-2.323, 1.304, -12.375], [-5.174, 5.716, -12.133], [-3.744, 3.474, -11.788], [-7.71, 4.813, -11.837], [-6.883, 7.729, -11.767], [-9.521, -1.212, -11.767], [-2.822, 9.151, -11.716], [-4.833, 0.832, -11.638], [-7.628, 1.942, -11.818], [-2.253, 5.829, -11.586], [-5.88, 3.106, -10.806], [-3.334, -0.82, -10.74], [-1.536, 3.68, -10.66], [-9.612, 2.485, -10.629], [-8.892, -2.997, -10.406], [-8.458, 6.522, -10.427], [-3.41, 7.368, -10.318], [-8.577, 0.345, -10.319], [-10.593, 4.519, -9.993], [-3.824, -0.052, -8.432], [-5.768, 3.314, -8.392], [-1.922, 3.352, -8.319], [-11.506, 6.692, -8.19], [-7.742, 6.632, -8.193], [-9.587, 3.312, -8.179], [-3.919, 6.698, -8.137], [-7.73, 0.006, -8.176], [-5.74, 1.105, -7.55], [-1.957, 1.111, -7.527], [-3.865, 4.422, -7.523], [-1.927, 7.753, -7.46], [-7.652, 4.405, -7.457], [-5.843, 7.798, -7.45], [-9.655, 1.103, -7.407], [-7.691, -2.211, -7.399], [-7.693, -2.221, -5.104], [-9.616, 1.11, -5.104], [-5.77, 7.773, -5.104], [-5.77, 1.11, -5.104], [-7.693, 4.442, -5.104], [-1.923, 7.773, -5.104], [-1.923, 1.11, -5.104], [-3.846, 4.442, -5.104], [-5.77, -1.11, -4.318], [-7.693, 2.221, -4.318], [-3.846, 8.883, -4.318], [-3.846, 2.221, -4.318], [-5.77, 5.552, -4.318], [-9.616, 5.552, -4.318], [-9.616, -1.11, -4.318], [-1.923, 5.552, -4.318], [-5.77, -1.11, -1.963], [-7.693, 2.221, -1.963], [-3.846, 8.883, -1.963], [-3.846, 2.221, -1.963], [-5.77, 5.552, -1.963], [-9.616, 5.552, -1.963], [-9.616, -1.11, -1.963], [-1.923, 5.552, -1.963], [-3.846, 0.0, -1.178], [-5.77, 3.331, -1.178], [-1.923, 9.993, -1.178], [-1.923, 3.331, -1.178], [-3.846, 6.662, -1.178], [-7.693, 6.662, -1.178], [-7.693, 0.0, -1.178], [-9.616, 3.331, -1.178], [-3.846, 0.0, 1.178], [-5.77, 3.331, 1.178], [-1.923, 9.993, 1.178], [-1.923, 3.331, 1.178], [-3.846, 6.662, 1.178], [-7.693, 6.662, 1.178], [-7.693, 0.0, 1.178], [-9.616, 3.331, 1.178], [-1.923, 1.11, 1.963], [-3.846, 4.442, 1.963], [-7.693, -2.221, 1.963], [-9.616, 1.11, 1.963], [-1.923, 7.773, 1.963], [-5.77, 7.773, 1.963], [-5.77, 1.11, 1.963], [-7.693, 4.442, 1.963], [-1.923, 1.11, 4.318], [-3.846, 4.442, 4.318], [-7.693, -2.221, 4.318], [-9.616, 1.11, 4.318], [-1.923, 7.773, 4.318], [-5.77, 7.773, 4.318], [-5.77, 1.11, 4.318], [-7.693, 4.442, 4.318], [-9.616, -1.11, 5.104], [-1.923, 5.552, 5.104], [-5.77, -1.11, 5.104], [-7.693, 2.221, 5.104], [-9.616, 5.552, 5.104], [-3.846, 8.883, 5.104], [-3.846, 2.221, 5.104], [-5.77, 5.552, 5.104], [-5.739, 5.519, 7.407], [-7.736, 2.2, 7.43], [-5.77, -1.185, 7.423], [-1.878, 5.564, 7.46], [-3.886, 8.945, 7.507], [-3.849, 2.228, 7.468], [-9.575, 5.531, 7.534], [-9.714, -1.091, 7.536], [-3.818, 6.67, 8.126], [-7.701, -0.046, 8.129], [-5.819, 3.285, 8.173], [-7.589, 6.601, 8.308], [-9.593, -3.322, 8.32], [-3.95, 0.023, 8.238], [-9.598, 3.317, 8.356], [-2.029, 3.398, 8.408], [-5.036, 1.138, 10.092], [-3.279, 8.996, 10.14], [-7.029, -0.047, 10.351], [-3.697, 6.612, 10.424], [-6.614, 6.118, 10.461], [-6.129, 3.286, 10.492], [-9.508, -2.65, 10.752], [-9.522, 3.506, 10.755], [-2.56, 3.906, 10.752], [-3.436, -0.212, 10.85], [-1.995, 1.669, 11.451], [-4.703, 4.86, 11.589], [-7.633, 4.454, 11.762], [-1.866, 5.99, 11.811], [-10.293, 5.554, 11.884], [-5.476, 7.696, 11.828], [-8.127, -1.296, 11.954], [-7.194, 1.612, 11.94], [-9.736, 0.75, 12.402], [-8.076, 7.04, 12.503], [-4.531, 2.286, 12.528], [-3.094, 8.318, 12.75], [-5.56, 5.677, 14.036], [-6.796, -0.084, 14.11], [-10.133, 4.057, 14.185], [-2.002, 1.501, 14.145], [-4.047, -1.0, 14.199], [-7.48, 3.071, 14.181], [-8.891, -2.671, 14.209], [-2.638, 5.006, 14.224], [-9.531, 0.76, 15.52], [-8.051, 6.631, 15.572], [-4.727, 2.37, 15.574], [-3.264, 8.232, 15.732], [-2.311, 3.22, 16.311], [-10.42, 5.754, 16.427], [-7.122, 1.526, 16.468], [-5.68, 7.372, 16.497], [-1.622, 6.171, 16.521], [-7.864, -1.317, 16.454], [-6.414, 4.43, 16.321], [-3.054, 0.313, 16.463], [-4.038, 5.265, 17.236], [-0.64, 1.162, 17.263], [-8.792, 3.642, 17.268], [-5.448, -0.549, 17.272], [-1.297, 4.482, 18.698], [-9.444, 6.981, 18.745], [-6.067, 2.818, 18.717], [-4.667, 8.632, 18.804], [-3.334, 1.977, 18.732], [-1.919, 7.816, 18.751], [-8.182, 0.292, 18.732], [-6.731, 6.104, 18.746], [-0.629, 1.115, 20.24], [-8.805, 3.647, 20.217], [-5.439, -0.523, 20.225], [-4.012, 5.302, 20.213], [-3.026, 0.289, 21.116], [-1.606, 6.161, 21.022], [-7.845, -1.348, 21.073], [-6.392, 4.414, 21.019], [-2.303, 3.208, 20.998], [-10.512, 5.713, 20.992], [-7.094, 1.555, 20.976], [-5.748, 7.387, 21.104], [-4.678, 2.394, 21.998], [-3.302, 8.2, 21.94], [-9.526, 0.749, 21.761], [-8.133, 6.478, 21.904]]}}, {"contact_face": "(301)", "contact_strains_percent": [5.0, 3.6], "area_angstrom2": 64.1, "formula": "Rh16Si81Sn24", "electron_barrier_eV": 0.6, "hole_barrier_eV": 0.52, "interface_energy_J_per_m2": 0.65, "rough_electron_barriers_at_the_semiconductors_upper_and_lower_faces_from_the_field_in_its_middle_eV": [0.73, 0.47], "k_mesh": [4, 4, 1], "largest_force_eV_per_angstrom": 0.091, "relaxation_settled": true, "thickest_mixed_layer_angstrom": 0.0, "contact_atoms": 40, "contact_atoms_over_3.6_angstrom_from_the_semiconductors": 23, "structure_from_the_learned_potential": {"lattice_angstrom": [[0.0, 6.662, 0.0], [-9.616, -3.331, 0.0], [4.501, -1.643, 37.897]], "species": ["Rh", "Sn", "Sn", "Sn", "Sn", "Rh", "Rh", "Sn", "Sn", "Rh", "Rh", "Rh", "Si", "Si", "Si", "Si", "Si", "Si", "Si", "Si", "Si", "Si", "Si", "Si", "Si", "Si", "Si", "Si", "Si", "Si", "Si", "Si", "Si", "Si", "Si", "Si", "Si", "Si", "Si", "Si", "Si", "Si", "Si", "Si", "Si", "Si", "Si", "Si", "Si", "Si", "Si", "Si", "Si", "Si", "Si", "Si", "Si", "Si", "Si", "Si", "Si", "Si", "Si", "Si", "Si", "Si", "Si", "Si", "Si", "Si", "Si", "Si", "Si", "Si", "Si", "Si", "Si", "Si", "Si", "Si", "Si", "Si", "Si", "Si", "Si", "Si", "Si", "Si", "Si", "Si", "Si", "Si", "Si", "Rh", "Sn", "Rh", "Sn", "Rh", "Sn", "Sn", "Rh", "Sn", "Sn", "Rh", "Sn", "Sn", "Rh", "Sn", "Sn", "Rh", "Sn", "Sn", "Rh", "Sn", "Sn", "Rh", "Sn", "Sn", "Rh", "Sn", "Sn"], "cartesian_positions_angstrom": [[-5.048, 2.247, -15.89], [-3.182, 4.733, -15.435], [-0.101, 3.697, -15.31], [-2.886, 1.279, -14.434], [-6.16, 0.173, -14.202], [-7.426, 2.598, -14.118], [-1.098, 5.837, -14.094], [-9.052, -2.144, -13.546], [-5.08, 3.439, -13.447], [-3.926, -0.866, -13.026], [-8.622, 0.352, -12.876], [-1.898, 1.004, -11.909], [-1.734, 5.279, -11.902], [-7.698, 2.361, -11.729], [-3.933, 2.264, -11.362], [-5.591, -1.169, -11.304], [-9.587, -0.99, -11.144], [-7.486, 0.108, -10.728], [-9.587, 3.337, -10.612], [-3.739, 0.041, -10.606], [-1.996, 3.351, -10.57], [-5.859, 3.305, -10.478], [-7.675, 0.028, -8.332], [-9.618, 3.326, -8.257], [-3.799, -0.019, -8.255], [-1.932, 3.342, -8.221], [-5.803, 3.314, -8.164], [-7.717, -2.191, -7.472], [-9.6, 1.111, -7.476], [-5.751, 1.081, -7.463], [-1.908, 1.114, -7.461], [-3.858, 4.435, -7.449], [-7.693, -2.221, -5.104], [-3.846, 4.442, -5.104], [-5.77, 1.11, -5.104], [0.0, 4.442, -5.104], [-1.923, 1.11, -5.104], [-5.77, -1.11, -4.318], [-1.923, 5.552, -4.318], [-3.846, 2.221, -4.318], [-7.693, 2.221, -4.318], [0.0, 2.221, -4.318], [-5.77, -1.11, -1.963], [-1.923, 5.552, -1.963], [-3.846, 2.221, -1.963], [-7.693, 2.221, -1.963], [0.0, 2.221, -1.963], [-3.846, 0.0, -1.178], [0.0, 6.662, -1.178], [-1.923, 3.331, -1.178], [-5.77, 3.331, -1.178], [-7.693, 0.0, -1.178], [-3.846, 0.0, 1.178], [0.0, 6.662, 1.178], [-1.923, 3.331, 1.178], [-5.77, 3.331, 1.178], [-7.693, 0.0, 1.178], [-1.923, 1.11, 1.963], [-7.693, -2.221, 1.963], [0.0, 4.442, 1.963], [-3.846, 4.442, 1.963], [-5.77, 1.11, 1.963], [-1.923, 1.11, 4.318], [-7.693, -2.221, 4.318], [0.0, 4.442, 4.318], [-3.846, 4.442, 4.318], [-5.77, 1.11, 4.318], [0.0, 2.221, 5.104], [-5.77, -1.11, 5.104], [-7.693, 2.221, 5.104], [-1.923, 5.552, 5.104], [-3.846, 2.221, 5.104], [-5.764, -1.096, 7.432], [-3.85, 2.22, 7.454], [-0.008, 2.192, 7.478], [-7.727, 2.207, 7.476], [-1.909, 5.57, 7.483], [-5.793, 3.345, 8.157], [-7.692, -0.034, 8.24], [-1.926, 3.34, 8.232], [-3.851, 0.0, 8.262], [-9.612, 3.325, 8.377], [-5.772, 3.404, 10.472], [-7.695, -0.076, 10.596], [-1.99, 3.359, 10.576], [-3.884, -0.019, 10.63], [-9.585, -3.308, 10.845], [-5.819, 1.197, 11.236], [-1.994, 1.149, 11.369], [-9.626, 1.027, 11.36], [-3.899, 4.425, 11.5], [-7.592, -2.266, 11.661], [-5.913, 2.292, 13.324], [-9.078, 2.116, 13.368], [-8.943, -0.472, 13.734], [-4.225, 3.971, 13.779], [-2.527, 1.831, 13.86], [-7.177, -2.462, 14.06], [-1.889, 5.247, 14.519], [-5.34, -0.293, 14.587], [-0.32, 0.958, 15.309], [-8.01, 2.082, 15.73], [-4.744, 2.86, 16.062], [-3.113, 0.511, 16.177], [-1.146, 3.132, 16.649], [-7.628, -1.349, 16.662], [-5.885, 0.798, 17.22], [-4.043, -1.454, 17.763], [-0.886, -0.328, 17.659], [-8.656, 0.895, 18.099], [-6.873, 3.069, 18.63], [-3.529, 1.813, 18.76], [-1.792, 3.954, 19.158], [-0.027, 1.865, 19.601], [-6.426, -0.28, 19.624], [-4.46, 4.166, 20.312], [-2.721, -0.403, 20.683], [-9.274, 1.821, 20.563], [-7.389, -2.391, 21.086], [-5.685, 2.038, 21.426], [-2.374, 2.951, 21.781]]}, "structure_relaxed_in_r2scan": {"lattice_angstrom": [[0.0, 6.662, 0.0], [-9.616, -3.331, 0.0], [4.443, -1.704, 37.893]], "species": ["Rh", "Sn", "Sn", "Sn", "Sn", "Rh", "Rh", "Sn", "Sn", "Rh", "Rh", "Rh", "Si", "Si", "Si", "Si", "Si", "Si", "Si", "Si", "Si", "Si", "Si", "Si", "Si", "Si", "Si", "Si", "Si", "Si", "Si", "Si", "Si", "Si", "Si", "Si", "Si", "Si", "Si", "Si", "Si", "Si", "Si", "Si", "Si", "Si", "Si", "Si", "Si", "Si", "Si", "Si", "Si", "Si", "Si", "Si", "Si", "Si", "Si", "Si", "Si", "Si", "Si", "Si", "Si", "Si", "Si", "Si", "Si", "Si", "Si", "Si", "Si", "Si", "Si", "Si", "Si", "Si", "Si", "Si", "Si", "Si", "Si", "Si", "Si", "Si", "Si", "Si", "Si", "Si", "Si", "Si", "Si", "Rh", "Sn", "Rh", "Sn", "Rh", "Sn", "Sn", "Rh", "Sn", "Sn", "Rh", "Sn", "Sn", "Rh", "Sn", "Sn", "Rh", "Sn", "Sn", "Rh", "Sn", "Sn", "Rh", "Sn", "Sn", "Rh", "Sn", "Sn"], "cartesian_positions_angstrom": [[-5.064, 2.232, -15.904], [-3.175, 4.766, -15.434], [-0.063, 3.79, -15.27], [-2.901, 1.322, -14.421], [-6.134, 0.148, -14.195], [-7.45, 2.571, -14.162], [-1.156, 5.863, -14.036], [-9.03, -2.151, -13.568], [-5.102, 3.415, -13.441], [-3.942, -0.904, -12.998], [-8.57, 0.336, -12.859], [-1.932, 1.064, -11.906], [-1.748, 5.321, -11.793], [-7.719, 2.342, -11.752], [-3.962, 2.238, -11.307], [-5.603, -1.179, -11.286], [-9.598, -1.004, -11.151], [-7.512, 0.028, -10.706], [-9.594, 3.318, -10.641], [-3.742, 0.004, -10.601], [-2.004, 3.348, -10.561], [-5.882, 3.28, -10.488], [-7.682, 0.035, -8.315], [-9.609, 3.333, -8.275], [-3.799, -0.02, -8.253], [-1.934, 3.331, -8.216], [-5.803, 3.315, -8.163], [-7.716, -2.191, -7.468], [-9.609, 1.117, -7.478], [-5.749, 1.08, -7.464], [-1.902, 1.103, -7.458], [-3.854, 4.434, -7.451], [-7.693, -2.221, -5.104], [-3.846, 4.442, -5.104], [-5.77, 1.11, -5.104], [0.0, 4.442, -5.104], [-1.923, 1.11, -5.104], [-5.77, -1.11, -4.318], [-1.923, 5.552, -4.318], [-3.846, 2.221, -4.318], [-7.693, 2.221, -4.318], [0.0, 2.221, -4.318], [-5.77, -1.11, -1.963], [-1.923, 5.552, -1.963], [-3.846, 2.221, -1.963], [-7.693, 2.221, -1.963], [0.0, 2.221, -1.963], [-3.846, 0.0, -1.178], [0.0, 6.662, -1.178], [-1.923, 3.331, -1.178], [-5.77, 3.331, -1.178], [-7.693, 0.0, -1.178], [-3.846, 0.0, 1.178], [0.0, 6.662, 1.178], [-1.923, 3.331, 1.178], [-5.77, 3.331, 1.178], [-7.693, 0.0, 1.178], [-1.923, 1.11, 1.963], [-7.693, -2.221, 1.963], [0.0, 4.442, 1.963], [-3.846, 4.442, 1.963], [-5.77, 1.11, 1.963], [-1.923, 1.11, 4.318], [-7.693, -2.221, 4.318], [0.0, 4.442, 4.318], [-3.846, 4.442, 4.318], [-5.77, 1.11, 4.318], [0.0, 2.221, 5.104], [-5.77, -1.11, 5.104], [-7.693, 2.221, 5.104], [-1.923, 5.552, 5.104], [-3.846, 2.221, 5.104], [-5.76, -1.08, 7.423], [-3.844, 2.226, 7.46], [-0.003, 2.213, 7.477], [-7.717, 2.223, 7.472], [-1.91, 5.576, 7.486], [-5.782, 3.366, 8.142], [-7.683, -0.018, 8.224], [-1.924, 3.348, 8.239], [-3.85, 0.004, 8.266], [-9.605, 3.34, 8.352], [-5.763, 3.436, 10.451], [-7.683, -0.042, 10.581], [-1.982, 3.377, 10.589], [-3.889, -0.014, 10.639], [-9.581, -3.269, 10.802], [-5.811, 1.235, 11.218], [-1.986, 1.153, 11.352], [-9.609, 1.07, 11.33], [-3.895, 4.429, 11.5], [-7.578, -2.24, 11.626], [-5.882, 2.212, 13.369], [-9.081, 2.076, 13.381], [-8.863, -0.483, 13.726], [-4.207, 3.975, 13.79], [-2.486, 1.829, 13.863], [-7.159, -2.5, 14.019], [-1.869, 5.238, 14.51], [-5.365, -0.29, 14.581], [-0.278, 1.013, 15.304], [-7.979, 2.139, 15.757], [-4.684, 2.758, 16.036], [-3.102, 0.421, 16.129], [-1.089, 3.175, 16.624], [-7.594, -1.345, 16.674], [-5.833, 0.753, 17.268], [-4.06, -1.524, 17.761], [-0.882, -0.306, 17.637], [-8.676, 0.946, 18.095], [-6.853, 3.066, 18.64], [-3.588, 1.772, 18.796], [-1.843, 3.857, 19.134], [-0.078, 1.774, 19.6], [-6.444, -0.275, 19.659], [-4.52, 4.177, 20.356], [-2.763, -0.437, 20.657], [-9.34, 1.752, 20.561], [-7.416, -2.385, 21.08], [-5.752, 2.033, 21.48], [-2.391, 2.93, 21.772]]}}, {"contact_face": "(112)", "contact_strains_percent": [-3.1, -5.2], "area_angstrom2": 89.7, "formula": "Rh25Si102Sn45", "electron_barrier_eV": 0.77, "hole_barrier_eV": 0.35, "interface_energy_J_per_m2": 0.64, "rough_electron_barriers_at_the_semiconductors_upper_and_lower_faces_from_the_field_in_its_middle_eV": [0.82, 0.72], "depth_of_the_deepest_atom_whose_bonding_differs_from_the_bulks_angstrom": 3.9, "k_mesh": [4, 4, 1], "largest_force_eV_per_angstrom": 0.115, "relaxation_settled": true, "thickest_mixed_layer_angstrom": 0.7, "contact_atoms": 70, "contact_atoms_over_3.6_angstrom_from_the_semiconductors": 41, "structure_from_the_learned_potential": {"lattice_angstrom": [[-1.923, 9.993, 0.0], [-7.693, -6.662, 0.0], [-0.017, -3.044, 37.954]], "species": ["Rh", "Sn", "Rh", "Rh", "Rh", "Sn", "Sn", "Sn", "Sn", "Sn", "Sn", "Sn", "Rh", "Sn", "Sn", "Rh", "Rh", "Rh", "Sn", "Sn", "Si", "Si", "Si", "Rh", "Si", "Si", "Si", "Si", "Si", "Si", "Si", "Si", "Si", "Si", "Si", "Si", "Si", "Si", "Si", "Si", "Si", "Si", "Si", "Si", "Si", "Si", "Si", "Si", "Si", "Si", "Si", "Si", "Si", "Si", "Si", "Si", "Si", "Si", "Si", "Si", "Si", "Si", "Si", "Si", "Si", "Si", "Si", "Si", "Si", "Si", "Si", "Si", "Si", "Si", "Si", "Si", "Si", "Si", "Si", "Si", "Si", "Si", "Si", "Si", "Si", "Si", "Si", "Si", "Si", "Si", "Si", "Si", "Si", "Si", "Si", "Si", "Si", "Si", "Si", "Si", "Si", "Si", "Si", "Si", "Si", "Si", "Si", "Si", "Si", "Si", "Si", "Si", "Si", "Si", "Si", "Si", "Si", "Si", "Si", "Si", "Si", "Si", "Sn", "Si", "Sn", "Sn", "Rh", "Sn", "Rh", "Rh", "Sn", "Rh", "Sn", "Sn", "Sn", "Sn", "Rh", "Rh", "Rh", "Rh", "Sn", "Sn", "Sn", "Sn", "Sn", "Sn", "Sn", "Sn", "Rh", "Rh", "Rh", "Rh", "Sn", "Sn", "Sn", "Sn", "Sn", "Sn", "Sn", "Sn", "Rh", "Rh", "Rh", "Rh", "Sn", "Sn", "Sn", "Sn", "Sn", "Sn", "Sn", "Sn"], "cartesian_positions_angstrom": [[-6.21, -3.653, -14.012], [-6.911, 3.944, -13.83], [-2.926, 2.137, -13.956], [-3.794, 7.14, -13.744], [-7.176, 1.308, -13.682], [-3.151, -0.487, -13.776], [-4.048, 4.486, -13.637], [-5.992, -1.033, -13.49], [-0.443, 1.394, -13.106], [-1.428, 6.135, -12.463], [-4.115, -3.332, -12.408], [-4.926, 1.859, -11.835], [-5.888, -5.104, -11.409], [-7.989, 2.233, -11.204], [-3.588, 8.322, -11.171], [-3.787, 5.708, -11.019], [-6.778, -0.056, -10.961], [-2.476, 0.831, -11.406], [-6.858, -2.695, -10.661], [-2.289, 3.455, -10.639], [-5.629, 4.232, -10.478], [-4.403, -0.519, -10.331], [-0.274, 0.66, -10.403], [-4.131, -2.968, -9.864], [-3.839, 6.52, -8.599], [-7.564, 0.04, -8.592], [-3.873, 0.085, -8.131], [-5.751, 3.399, -8.244], [-1.95, 10.003, -8.168], [-1.911, 3.381, -8.077], [-5.762, -3.322, -8.131], [-1.912, 7.689, -7.628], [-3.761, -2.178, -7.497], [-5.821, 1.168, -7.462], [-7.664, -2.096, -7.48], [-3.856, 4.479, -7.414], [-7.699, 4.437, -7.427], [-1.918, 1.148, -7.413], [-7.693, -2.221, -5.104], [-1.923, 7.773, -5.104], [-5.77, 1.11, -5.104], [-7.693, 4.442, -5.104], [-1.923, 1.11, -5.104], [-3.846, 4.442, -5.104], [-3.846, -2.221, -5.104], [-5.77, -1.11, -4.318], [-7.693, 2.221, -4.318], [-3.846, 2.221, -4.318], [-5.77, 5.552, -4.318], [-7.693, -4.442, -4.318], [-1.923, 5.552, -4.318], [-1.923, -1.11, -4.318], [-5.77, -1.11, -1.963], [-7.693, 2.221, -1.963], [-3.846, 2.221, -1.963], [-5.77, 5.552, -1.963], [-7.693, -4.442, -1.963], [-1.923, 5.552, -1.963], [-1.923, -1.11, -1.963], [-3.846, 0.0, -1.178], [-5.77, 3.331, -1.178], [-1.923, 3.331, -1.178], [-3.846, 6.662, -1.178], [-5.77, -3.331, -1.178], [-7.693, 0.0, -1.178], [-1.923, 9.993, -1.178], [-3.846, 0.0, 1.178], [-5.77, 3.331, 1.178], [-1.923, 3.331, 1.178], [-3.846, 6.662, 1.178], [-5.77, -3.331, 1.178], [-7.693, 0.0, 1.178], [-1.923, 9.993, 1.178], [-1.923, 1.11, 1.963], [-3.846, 4.442, 1.963], [-7.693, -2.221, 1.963], [-1.923, 7.773, 1.963], [-3.846, -2.221, 1.963], [-5.77, 1.11, 1.963], [-7.693, 4.442, 1.963], [-1.923, 1.11, 4.318], [-3.846, 4.442, 4.318], [-7.693, -2.221, 4.318], [-1.923, 7.773, 4.318], [-3.846, -2.221, 4.318], [-5.77, 1.11, 4.318], [-7.693, 4.442, 4.318], [-7.693, -4.442, 5.104], [-1.923, 5.552, 5.104], [-5.77, -1.11, 5.104], [-7.693, 2.221, 5.104], [-1.923, -1.11, 5.104], [-3.846, 2.221, 5.104], [-5.77, 5.552, 5.104], [-1.939, 5.527, 7.441], [-5.823, 5.55, 7.447], [-7.68, 2.226, 7.452], [-1.938, -1.105, 7.46], [-5.743, -1.142, 7.466], [-7.707, -4.426, 7.483], [-3.844, 2.239, 7.503], [-7.685, -0.025, 8.129], [-3.884, 6.639, 8.156], [-9.616, 3.328, 8.221], [-5.78, 3.36, 8.285], [-3.849, 0.01, 8.302], [-5.79, -3.346, 8.35], [-1.918, 3.346, 8.348], [-7.658, -0.039, 10.434], [-3.895, 6.58, 10.471], [-9.604, 3.318, 10.57], [-5.8, 3.422, 10.654], [-3.85, 0.02, 10.706], [-5.797, -3.37, 10.766], [-1.884, 3.429, 10.752], [-1.943, 7.685, 11.083], [-5.841, 1.18, 11.252], [-3.786, -2.239, 11.392], [-1.864, 1.13, 11.419], [-3.881, 4.471, 11.609], [-7.614, -2.069, 11.656], [-7.776, 4.345, 11.664], [-2.024, 6.428, 13.339], [-1.005, 1.182, 13.617], [-7.008, 1.436, 13.645], [-5.192, 7.066, 13.929], [-8.309, 3.859, 13.99], [-4.176, 2.055, 14.006], [-7.423, -1.295, 14.011], [-3.875, 4.686, 14.009], [-6.084, -3.54, 14.131], [-2.849, -0.216, 14.22], [-1.523, 3.573, 14.758], [-2.424, 8.734, 14.938], [-5.19, -0.76, 15.513], [-6.099, 4.117, 15.538], [-7.069, -2.563, 16.607], [-8.057, 2.476, 16.691], [-2.748, -1.745, 16.607], [-3.665, 3.282, 16.583], [-2.463, 0.918, 16.611], [-3.421, 5.915, 16.554], [-8.26, -0.182, 16.491], [-7.325, -5.191, 16.616], [-5.611, 1.527, 17.333], [-4.633, -3.496, 17.334], [-2.49, 8.607, 18.283], [-1.522, 3.655, 18.251], [-4.399, 6.875, 19.125], [-3.456, 1.878, 19.084], [-7.728, 1.048, 19.154], [-6.769, -3.933, 19.088], [-7.466, 3.699, 19.097], [-6.531, -1.304, 19.078], [-3.711, -0.768, 19.077], [-4.651, 4.242, 19.086], [-1.021, 0.99, 19.916], [-1.962, 5.942, 19.978], [-5.561, 1.389, 20.797], [-4.631, -3.557, 20.782], [-7.505, -0.356, 21.662], [-6.559, -5.339, 21.512], [-3.123, 0.511, 21.57], [-4.105, 5.502, 21.656], [-2.889, 3.138, 21.712], [-3.85, 8.142, 21.615], [-8.734, 2.009, 21.588], [-7.739, -2.995, 21.759], [-6.02, 3.778, 22.354], [-5.096, -1.267, 22.508], [-1.004, 0.972, 23.394], [-1.914, 5.821, 23.447]]}, "structure_relaxed_in_r2scan": {"lattice_angstrom": [[-1.923, 9.993, 0.0], [-7.693, -6.662, 0.0], [0.01, -2.937, 37.84]], "species": ["Rh", "Sn", "Rh", "Rh", "Rh", "Sn", "Sn", "Sn", "Sn", "Sn", "Sn", "Sn", "Rh", "Sn", "Sn", "Rh", "Rh", "Rh", "Sn", "Sn", "Si", "Si", "Si", "Rh", "Si", "Si", "Si", "Si", "Si", "Si", "Si", "Si", "Si", "Si", "Si", "Si", "Si", "Si", "Si", "Si", "Si", "Si", "Si", "Si", "Si", "Si", "Si", "Si", "Si", "Si", "Si", "Si", "Si", "Si", "Si", "Si", "Si", "Si", "Si", "Si", "Si", "Si", "Si", "Si", "Si", "Si", "Si", "Si", "Si", "Si", "Si", "Si", "Si", "Si", "Si", "Si", "Si", "Si", "Si", "Si", "Si", "Si", "Si", "Si", "Si", "Si", "Si", "Si", "Si", "Si", "Si", "Si", "Si", "Si", "Si", "Si", "Si", "Si", "Si", "Si", "Si", "Si", "Si", "Si", "Si", "Si", "Si", "Si", "Si", "Si", "Si", "Si", "Si", "Si", "Si", "Si", "Si", "Si", "Si", "Si", "Si", "Si", "Sn", "Si", "Sn", "Sn", "Rh", "Sn", "Rh", "Rh", "Sn", "Rh", "Sn", "Sn", "Sn", "Sn", "Rh", "Rh", "Rh", "Rh", "Sn", "Sn", "Sn", "Sn", "Sn", "Sn", "Sn", "Sn", "Rh", "Rh", "Rh", "Rh", "Sn", "Sn", "Sn", "Sn", "Sn", "Sn", "Sn", "Sn", "Rh", "Rh", "Rh", "Rh", "Sn", "Sn", "Sn", "Sn", "Sn", "Sn", "Sn", "Sn"], "cartesian_positions_angstrom": [[-6.261, -3.727, -13.871], [-6.939, 3.868, -13.751], [-2.951, 2.091, -13.756], [-3.812, 7.082, -13.678], [-7.258, 1.234, -13.611], [-3.2, -0.542, -13.659], [-4.092, 4.448, -13.661], [-6.032, -1.102, -13.497], [-0.491, 1.31, -13.003], [-1.472, 6.112, -12.462], [-4.132, -3.379, -12.321], [-5.007, 1.846, -11.806], [-5.914, -5.177, -11.353], [-8.056, 2.17, -11.116], [-3.511, 8.302, -11.117], [-3.835, 5.729, -10.988], [-6.781, -0.073, -10.975], [-2.576, 0.761, -11.224], [-6.873, -2.725, -10.661], [-2.347, 3.463, -10.726], [-5.613, 4.155, -10.502], [-4.486, -0.606, -10.367], [-0.297, 0.654, -10.337], [-4.16, -2.954, -9.788], [-3.845, 6.556, -8.576], [-7.568, 0.064, -8.586], [-3.85, 0.109, -8.173], [-5.76, 3.417, -8.237], [-1.952, 10.007, -8.1], [-1.923, 3.399, -8.118], [-5.779, -3.275, -8.07], [-1.915, 7.693, -7.61], [-3.761, -2.137, -7.475], [-5.811, 1.182, -7.474], [-7.697, -2.066, -7.486], [-3.861, 4.495, -7.425], [-7.698, 4.465, -7.428], [-1.92, 1.179, -7.415], [-7.693, -2.221, -5.104], [-1.923, 7.773, -5.104], [-5.77, 1.11, -5.104], [-7.693, 4.442, -5.104], [-1.923, 1.11, -5.104], [-3.846, 4.442, -5.104], [-3.846, -2.221, -5.104], [-5.77, -1.11, -4.318], [-7.693, 2.221, -4.318], [-3.846, 2.221, -4.318], [-5.77, 5.552, -4.318], [-7.693, -4.442, -4.318], [-1.923, 5.552, -4.318], [-1.923, -1.11, -4.318], [-5.77, -1.11, -1.963], [-7.693, 2.221, -1.963], [-3.846, 2.221, -1.963], [-5.77, 5.552, -1.963], [-7.693, -4.442, -1.963], [-1.923, 5.552, -1.963], [-1.923, -1.11, -1.963], [-3.846, 0.0, -1.178], [-5.77, 3.331, -1.178], [-1.923, 3.331, -1.178], [-3.846, 6.662, -1.178], [-5.77, -3.331, -1.178], [-7.693, 0.0, -1.178], [-1.923, 9.993, -1.178], [-3.846, 0.0, 1.178], [-5.77, 3.331, 1.178], [-1.923, 3.331, 1.178], [-3.846, 6.662, 1.178], [-5.77, -3.331, 1.178], [-7.693, 0.0, 1.178], [-1.923, 9.993, 1.178], [-1.923, 1.11, 1.963], [-3.846, 4.442, 1.963], [-7.693, -2.221, 1.963], [-1.923, 7.773, 1.963], [-3.846, -2.221, 1.963], [-5.77, 1.11, 1.963], [-7.693, 4.442, 1.963], [-1.923, 1.11, 4.318], [-3.846, 4.442, 4.318], [-7.693, -2.221, 4.318], [-1.923, 7.773, 4.318], [-3.846, -2.221, 4.318], [-5.77, 1.11, 4.318], [-7.693, 4.442, 4.318], [-7.693, -4.442, 5.104], [-1.923, 5.552, 5.104], [-5.77, -1.11, 5.104], [-7.693, 2.221, 5.104], [-1.923, -1.11, 5.104], [-3.846, 2.221, 5.104], [-5.77, 5.552, 5.104], [-1.921, 5.545, 7.436], [-5.812, 5.551, 7.443], [-7.668, 2.232, 7.448], [-1.931, -1.099, 7.463], [-5.736, -1.136, 7.473], [-7.696, -4.423, 7.478], [-3.836, 2.247, 7.502], [-7.667, -0.008, 8.146], [-3.874, 6.64, 8.141], [-9.599, 3.328, 8.203], [-5.772, 3.363, 8.28], [-3.842, 0.018, 8.298], [-5.777, -3.347, 8.339], [-1.905, 3.365, 8.315], [-7.637, -0.004, 10.468], [-3.878, 6.583, 10.458], [-9.583, 3.339, 10.544], [-5.791, 3.436, 10.654], [-3.804, 0.042, 10.699], [-5.784, -3.365, 10.756], [-1.854, 3.466, 10.7], [-1.945, 7.713, 11.078], [-5.782, 1.203, 11.272], [-3.766, -2.231, 11.361], [-1.824, 1.194, 11.326], [-3.854, 4.462, 11.571], [-7.596, -2.063, 11.632], [-7.768, 4.343, 11.661], [-2.056, 6.405, 13.336], [-1.118, 1.098, 13.58], [-7.091, 1.393, 13.675], [-5.198, 7.028, 13.912], [-8.386, 3.806, 13.994], [-4.159, 1.994, 13.945], [-7.469, -1.367, 14.014], [-3.874, 4.613, 13.991], [-6.122, -3.595, 14.082], [-2.918, -0.298, 14.344], [-1.544, 3.495, 14.758], [-2.476, 8.682, 14.966], [-5.232, -0.836, 15.576], [-6.111, 4.036, 15.49], [-7.082, -2.581, 16.617], [-8.048, 2.44, 16.662], [-2.768, -1.798, 16.689], [-3.724, 3.259, 16.621], [-2.48, 0.886, 16.66], [-3.435, 5.868, 16.519], [-8.288, -0.21, 16.461], [-7.346, -5.216, 16.586], [-5.626, 1.475, 17.346], [-4.646, -3.553, 17.322], [-2.495, 8.599, 18.29], [-1.545, 3.66, 18.251], [-4.391, 6.865, 19.152], [-3.431, 1.884, 19.106], [-7.756, 1.064, 19.17], [-6.802, -3.935, 19.093], [-7.474, 3.704, 19.074], [-6.541, -1.3, 19.053], [-3.736, -0.777, 19.104], [-4.679, 4.236, 19.081], [-1.01, 0.957, 19.913], [-1.966, 5.942, 19.975], [-5.571, 1.416, 20.796], [-4.64, -3.532, 20.788], [-7.488, -0.333, 21.655], [-6.542, -5.3, 21.55], [-3.144, 0.526, 21.599], [-4.14, 5.518, 21.655], [-2.877, 3.168, 21.633], [-3.857, 8.16, 21.636], [-8.748, 2.04, 21.593], [-7.757, -2.96, 21.685], [-6.025, 3.778, 22.348], [-5.081, -1.25, 22.5], [-1.013, 1.003, 23.393], [-1.941, 5.887, 23.401]]}}], "notes_on_the_results": {"notes": ["the chemical potentials given are in the middle of the range that the two crystals allow; the search could add or remove atoms at those, as if from a reservoir, and the interface energy includes what that gained; had the two crystals been their only source, with pure elements left over, the same cells would give about 0.9 J/m², or less if those elements reacted in turn"]}, "run_times": ["structure search with the learned potential PET-MAD, 6 runs (121 to 195 atoms): 539 to 1,111 s each on 16 vCPUs (AMD EPYC).", "r²SCAN relaxation in our DFT code, 4 runs (121 to 195 atoms): 221 to 601 s each on 16 vCPUs (AMD EPYC, Intel Xeon).", "r²SCAN single point in our DFT code (149 atoms): 263 s on 16 vCPUs (AMD EPYC).", "r²SCAN single point in our DFT code (195 atoms): 171 s on 60 vCPUs (AMD EPYC).", "r²SCAN single point in our DFT code, 2 runs (121 to 172 atoms): 81 to 618 s each on 16 vCPUs (AMD EPYC, Intel Xeon)."]}